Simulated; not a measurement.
{"formula": "GeS", "space_group": "Cmcm", "property": "large polarons", "method": {"name": "r²SCAN+rVV10, by Fröhlich's model and Feynman's solution of it, from the band masses, the Born charges and the vibrations at Γ, with the response to a field in r²SCAN", "program": "dft", "known_error": "In our tests on six simple semiconductors and halides, the electrons' coupling lay within 20% of the value that follows from measurements in five (listed by Devreese, arXiv:cond-mat/0004497) and was half of it in CuCl (whose measured phonon we took from memory), and holes, edges of d or f bands and compounds of Pb, Bi or Po weren't tested."}, "caution": "Some of these results are doubtful; see the notes after them.", "values": {"electron_frohlich_coupling": null, "electron_polaron_binding_meV": null, "electron_polaron_mass_m_e": null, "hole_frohlich_coupling": null, "hole_polaron_binding_meV": null, "hole_polaron_mass_m_e": null, "mean_longitudinal_polar_phonon_meV": null}, "structure": {"cell": {"a": 3.854, "b": 10.839, "c": 3.841}, "sites": [["Ge", "4c", 0, 0.1351, 0.25], ["S", "4c", 0, 0.3523, 0.25]], "relaxed_in": "r²SCAN+rVV10", "starting_structure": "a calculated one from the Alexandria database"}, "ground_state": {"method": "r²SCAN+rVV10", "program": "dft", "energy_above_hull_meV_per_atom": 88, "magnetic_order": "none"}, "notes_on_the_results": {"notes": ["A vibration at Γ is imaginary, at 157i cm⁻¹, so the crystal would distort. That vibration's kinetic energy is 69% S and 31% Ge. The model can't be solved with that vibration. ε∞, which doesn't depend on the vibrations, is 19.22.", "The remaining notes are on the crystal's structure and ground state.", "Another structure of this formula, a measured one (COD 2107064) in space group Pnma, lies 68 meV per atom below the crystal.", "At its size, the gap in r²SCAN+rVV10 is typically 20 to 40% too narrow, by our tests, and can be under half the real one."]}, "run_times": {"this_property": ["r²SCAN+rVV10 finite-difference Γ-point phonons with their ground state (4 atoms, 256 k-points): 12 s on 16 vCPUs (Intel Xeon).", "r²SCAN DFPT permittivity and Born charges with their ground state (4 atoms, 256 k-points, 3,456-point k-mesh for the density and further k-points of its own for the field's response): 3.6 min on 4 vCPUs (Intel Xeon).", "r²SCAN+rVV10 single point with band energies, 6 runs (4 atoms, 256 k-points): from 3 s (bands at 1 k-point) to 5 s (bands at 204 k-points) on 4 vCPUs (AMD EPYC), summing to 21 s.", "Together these used 19 vCPU-minutes."]}}